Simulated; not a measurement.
{"formula": "Cd2TeS", "space_group": "R3m", "property": "second-order optical susceptibility", "method": {"name": "r²SCAN perturbation theory to third order, for the electrons at low frequency with the ions held, on the structure from r²SCAN+rVV10", "program": "The DFT code, with our own scripts for the figures over directions", "known_error": "The error of these figures isn't known, since our tests against measurement counted no such run."}, "notes": ["The response has local fields but no excitons, and keeps r²SCAN's own gap, which is about 0.5 eV on its k-mesh, though a mesh can miss the band edges.", "If spin–orbit coupling, which this response leaves out, makes the real gap narrower than r²SCAN's is without it, the electrons' response is probably larger, and if it closes or inverts the gap these values don't hold.", "The remaining notes are on the crystal's structure and ground state.", "The ground state's two gaps alone don't show whether spin–orbit coupling has inverted the bands.", "With spin–orbit coupling a gap in r²SCAN+rVV10 is usually too narrow, unless the bands are inverted, so it needn't be nearer the real one than the gap without."], "caution": "Some of these results are doubtful; see the notes after them.", "structure": {"cell": {"a": 4.365, "c": 21.5}, "sites": [["Cd", "3a", 0, 0, 0], ["Cd", "3a", 0, 0, 0.4827], ["Te", "3a", 0, 0, 0.6138], ["S", "3a", 0, 0, 0.1175]], "relaxed_in": "r²SCAN+rVV10", "starting_structure": "a calculated one from the Alexandria database"}, "values": {"powder_d_pm_per_V": null, "largest_d_with_pump_and_harmonic_polarised_alike_pm_per_V": null}, "ground_state": {"method": "r²SCAN+rVV10", "program": "dft", "energy_above_hull_meV_per_atom": 52, "magnetic_order": "none"}, "notes_on_the_results": {"notes": ["This run failed a check, so its figures are only in these notes, as calculated, and aren't given as values. In r²SCAN+rVV10 the least direct gap is only 0.42 eV, under our limit of 0.7 eV, below which a response of third order depends strongly on the gap, and may not be converged.", "d = χ⁽²⁾/2 in pm/V, with x along a and z along c: d₃₃ = +72.5, d₂₂ = −18.6, d₃₁ = +16.2, and symmetry gives the rest.", "Kurtz and Perry's root mean square over orientations, as for a powder, is 40.8 pm/V. With the pump and its harmonic polarised alike, d reaches 72.5 pm/V, along c.", "The electrons' refractive index at low frequency is 2.638 for light polarised across c and 2.592 along it. Miller's ratio, the powder's d over the cube of the mean susceptibility of 5.88, is 0.201 pm/V. The run bounds its own numerical error at 0.06 pm/V in an entry of d.", "The remaining notes are on the crystal's structure and ground state.", "Another structure of this formula, one from Alexandria in space group I-42d, lies 33 meV per atom below the crystal.", "In r²SCAN+rVV10, a gap as narrow as this crystal's is often half the real one, or less."]}, "run_times": {"this_property": ["r²SCAN DFPT Raman tensors and χ⁽²⁾ with their ground state (4 atoms, 6×6×6 k-mesh, 10×10×10 k-mesh for the density and further k-points of its own for the field's response): 3.0 min on 16 vCPUs (AMD EPYC)."]}}